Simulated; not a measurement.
{"formula": "CsGeCl3", "space_group": "R3m", "property": "orbital make-up of the electronic states", "method": {"name": "r²SCAN+rVV10, with Löwdin's projections of the states", "program": "our DFT code", "known_error": "In our tests on 61 crystals, our DFT code and VASP agreed within 0.05 eV on a centre and 1 point on a share nine times in ten, but another choice of orbitals often changes a share by 10 to 60% of itself, and typically moves a centre by 0.1 eV, or by 0.3 for an early metal's d and 0.7 for a metal's p."}, "notes": ["Our DFT code projects the states on free atoms' orbitals, made orthogonal by Löwdin's method, and our own script averages over energy, so counts and shares are approximate.", "A shell's centre is the mean energy of the middle 80% of its filled states, over all its element's atoms, and its marks are the means around their 10% and 90% points. Its count includes its share of the bonds, so a formally empty shell has one too.", "Energies are from the valence-band top, and states are counted down to −17 eV. A shell may have gaps between its marks, so its centre is a mean and needn't be a level. Weight in a distant band can pull a mark far out, and the centre too.", "The shares of the highest filled and the lowest empty state are means over any states that are degenerate with them. Those within 0.3 eV can differ, since a flatter band nearby can outweigh that state.", "The rest of the states lies in shells that aren't named, such as most elements' outer s, or in no orbital, as between the atoms. Most metals' empty p shells aren't projected on, so their neighbours' counts and shares take in part of that weight.", "The empty d shell of Cs isn't projected on, so the other atoms' shares take in part of that weight.", "These states are calculated without spin–orbit coupling, which would split Cs 5p.", "The remaining notes are on the crystal's structure and ground state.", "The gap of a halide in r²SCAN+rVV10 is typically 25 to 35% too narrow, by our tests."], "structure": {"cell": {"a": 7.573, "c": 9.294}, "sites": [["Cs", "3a", 0, 0, 0], ["Ge", "3a", 0, 0, 0.4859], ["Cl", "9b", 0.1534, 0.8466, 0.3485]], "relaxed_in": "r²SCAN+rVV10", "starting_structure": "a calculated one from the Materials Project"}, "values": {"filled_shells": {"Cs 5p": {"electrons_per_atom": 6.0, "centre_eV": -8.47, "lower_mark_eV": -8.5, "upper_mark_eV": -8.4}, "Ge 4s": {"electrons_per_atom": 1.9, "centre_eV": -6.63, "lower_mark_eV": -12.1, "upper_mark_eV": -1.3}, "Ge 4p": {"electrons_per_atom": 1.7, "centre_eV": null, "lower_mark_eV": null, "upper_mark_eV": -1.7}, "Cl 3p": {"electrons_per_atom": 5.5, "centre_eV": -3.69, "lower_mark_eV": -5.9, "upper_mark_eV": -2.6}}, "shares_within_0.3_eV_of_the_valence_band_top_percent": {"Cl 3p": 42, "Ge 4s": 32, "Ge 4p": 23, "the rest": 3}, "shares_within_0.3_eV_of_the_conduction_band_bottom_percent": {"Ge 4p": 75, "Cl 3p": 10, "Ge 4s": 1, "the rest": 14}, "shares_of_the_highest_filled_state_percent": {"Cl 3p": 43, "Ge 4s": 32, "Ge 4p": 23, "the rest": 2}, "shares_of_the_lowest_empty_state_percent": {"Ge 4p": 79, "Cl 3p": 7, "the rest": 14}}, "ground_state": {"method": "r²SCAN+rVV10", "program": "our DFT code", "energy_above_hull_meV_per_atom": 0, "magnetic_order": "none"}, "notes_on_the_results": {"notes": ["Part of Ge 4p lies far down, among the s bands, which pull its lower mark down to −16.1 eV, and can pull its centre too, which comes out at −6.24 eV, so neither is given as a value.", "The highest energy at which Cs 5p holds most of the states is −8.37 eV, with no empty range between that and the next filled states."]}, "run_times": {"this_property": ["Our DFT code, r²SCAN+rVV10 single point with density of states (5 atoms, 5×5×5 k-mesh, 11×11×11 k-mesh for the density of states): 12 s on 16 vCPUs (AMD EPYC)."]}}